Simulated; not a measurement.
{"series": "A molecule parts over two of the surface's atoms (the etchant: HBr; the proton's relay: none; the atoms to which its halves are drawn: a cation and NH₂)", "what_changes": "the surface and its site", "about": "These values are gathered from the members' own records, and the series may have further members that aren't given here. A pair of members is compared in the methods that have both. The methods disagree on it if two put it in opposite orders, each by more than any stated margin, and it's otherwise too close to tell if one is within that margin. Signs are counted likewise. A percentage is null where the mean size is within the margin. Agreement between methods doesn't show that they're right.", "quantities": [{"quantity": "the reaction energy, in eV", "methods_and_checks": ["Plane-wave PAW DFT on slabs in VASP 6.6.1, with no zero-point terms. A learned potential proposed the structures, r²SCAN+rVV10 converged them, and any other method is a single point on those. This sort of step hasn't been checked against measurements. Where 17 saddles from the same search were set against experiments, mostly for small molecules on silicon and metals, r²SCAN+rVV10's energy from the gas was off by 0.38 eV on average (70% of their mean size), and too low in 16. These checks, and any counts of repeated searches, are from calculations in our DFT code, another code. The quickest 26 of 28 steps that were searched afresh in both codes had the same sort of outcome, though in one a search found only a part of the path. Their r²SCAN+rVV10 barriers and other energies differed by a mean 0.018 eV (under 2%), and by at most 0.05 eV but for two reaction energies (0.13 and 0.28 eV), whose searches probably found different products. The other 2 weren't compared. RPBE has no dispersion term, so can put a state that dispersion binds, as it does a large adsorbed molecule, far too high. The methods' agreement is therefore also counted without it."], "members": [{"member": "AlN(10-10), with one NH₂ on each top Al and one H on each top N; Al and NH₂", "note": "Its own record lists a doubt. It's to the lowest product found. The path's own is -0.85 eV in r²SCAN+rVV10.", "r²SCAN+rVV10": -0.96, "HSE06-D3(BJ)": -1.11, "rev-vdW-DF2": -0.92, "RPBE": -0.85}, {"member": "GaN(10-10), with one NH₂ on each top Ga and one H on each top N; Ga and NH₂", "note": "Its own record lists a doubt. It's to the lowest product found. The path's own is -1.07 eV in r²SCAN+rVV10.", "r²SCAN+rVV10": -1.21, "HSE06-D3(BJ)": -1.34, "rev-vdW-DF2": -1.16, "RPBE": -1.09}], "agreement": {"margin": 0.03, "all methods but RPBE": {"on_each_member's_sign": {"agree": 2, "disagree": 0}, "on_each_pair's_order": {"agree": 1, "disagree": 0}}, "all methods": {"on_each_member's_sign": {"agree": 2, "disagree": 0}, "on_each_pair's_order": {"agree": 1, "disagree": 0}}, "HSE06-D3(BJ) against r²SCAN+rVV10": {"on_each_member's_sign": {"agree": 2, "disagree": 0}, "on_each_pair's_order": {"agree": 1, "disagree": 0}, "mean_difference": -0.14, "mean_absolute_difference_as_percent_of_the_mean_size": 12.9, "mean_absolute_difference_in_changes_between_members_as_percent_of_their_mean_size": 8.0}, "rev-vdW-DF2 against r²SCAN+rVV10": {"on_each_member's_sign": {"agree": 2, "disagree": 0}, "on_each_pair's_order": {"agree": 1, "disagree": 0}, "mean_difference": 0.045, "mean_absolute_difference_as_percent_of_the_mean_size": 4.1, "mean_absolute_difference_in_changes_between_members_as_percent_of_their_mean_size": 4.0}, "RPBE against r²SCAN+rVV10": {"on_each_member's_sign": {"agree": 2, "disagree": 0}, "on_each_pair's_order": {"agree": 1, "disagree": 0}, "mean_difference": 0.115, "mean_absolute_difference_as_percent_of_the_mean_size": 10.6, "mean_absolute_difference_in_changes_between_members_as_percent_of_their_mean_size": 4.0}}}]}